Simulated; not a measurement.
{"formula": "Pd6AuIn5", "space_group": "Immm", "property": "plasma frequency and Fermi velocity", "method": {"name": "r²SCAN", "program": "The DFT code and BoltzTraP2 26.3.1", "known_error": "In our tests on 28 metals, its plasma frequencies missed the measured ones by 13% in the median and were mostly too high, most of all in the magnets Fe and FeSn, at 1.7 and 2.6 times the measured."}, "notes": ["BoltzTraP2 interpolated the bands from 1173 irreducible k-points. The sums over the Fermi surface are at 300 K, without spin–orbit coupling. The plasma frequency is Drude's, unscreened. All electrons are taken to have one mean free path λ, which isn't calculated. Correlations that make electrons heavier are left out."], "values": {"plasma_frequency_eV": 6.9, "rms_fermi_velocity_1e5_m_per_s": 9.68, "resistivity_times_mean_free_path_1e-16_ohm_m2": 10.3, "lowest_plasma_frequency_eV": 6.74, "highest_plasma_frequency_eV": 7.17, "resistivity_times_mean_free_path_along_best_axis_1e-16_ohm_m2": 9.83, "resistivity_times_mean_free_path_along_worst_axis_1e-16_ohm_m2": 10.9}, "structure": {"cell": {"a": 4.523, "b": 6.709, "c": 13.595}, "sites": [["Pd", "4g", 0, 0.2666, 0], ["Pd", "8l", 0, 0.2414, 0.328], ["Au", "2b", 0, 0.5, 0.5], ["In", "2c", 0.5, 0.5, 0], ["In", "4i", 0, 0, 0.1555], ["In", "4j", 0.5, 0, 0.3306]], "relaxed_in": "r²SCAN", "starting_structure": "a calculated one from the Alexandria database"}, "ground_state": {"method": "r²SCAN", "program": "dft", "energy_above_hull_meV_per_atom": 8, "magnetic_order": "none"}, "notes_on_the_results": {"notes": ["The plasma frequency is 7.17 eV along b, 6.80 along a and 6.74 along c, with a root mean square of 6.90. On their own k-mesh, these sums have 0.33 states per eV and atom at the Fermi level.", "The resistivity times λ is 9.83 × 10⁻¹⁶ Ω m² along b, 10.3 along a and 10.9 along c, with a harmonic mean of 10.3."]}, "run_times": {"this_property": ["r²SCAN single point with band energies, 8 runs (12 atoms, 192 k-points): from 9 s (bands at 66 k-points) to 29 s (bands at 320 k-points) on 16 vCPUs (AMD EPYC), summing to 3.1 min.", "BoltzTraP2, band interpolation and Boltzmann transport, 4 runs (12 atoms): from 12 s (6 bands, 66 irreducible k-points) to 17 s (8 bands, 1,173 irreducible k-points) on 4 vCPUs (AMD EPYC), summing to 58 s.", "Together these used 54 vCPU-minutes."]}}